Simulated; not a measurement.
{"formula": "CoS2", "space_group": "Pa-3", "property": "relaxed structure and ground state", "method": {"name": "vdW-DF-cx", "program": "VASP 6.6.1", "in_general": "The crystal is relaxed with density functional theory in VASP, a plane-wave PAW code, using vdW-DF-cx, a nonlocal van der Waals functional, with spin. DFT starts from a learned potential's guess (PET-MAD or PET-OMat) where that lies near the starting structure, and from the starting structure too where the guess goes far. A few collinear magnetic orders are tried wherever a moment survives, and the relaxation keeps the starting symmetry unless such an order lowers it. All this is at 0 K, for perfectly ordered crystals, without zero-point energy, spin–orbit coupling or a Hubbard U. VASP gives the energies, forces and stresses, and our own optimiser moves the atoms and the cell, with the stress corrected for the finite cutoff.", "caveats": ["This functional's exchange is a GGA's, which makes a magnetic insulator's gap far too narrow, or closes it. In our test rev-vdW-DF2 gave NiCl₂ 1.0 eV, where HSE06 gave 4.2.", "The ground state's runs didn't search the filling of the open d or f shell, so a state of lower energy, perhaps with a gap, may have been missed."]}, "notes": ["This functional's exchange is a GGA's, which makes a magnetic insulator's gap far too narrow, or closes it. In our test rev-vdW-DF2 gave NiCl₂ 1.0 eV, where HSE06 gave 4.2."], "values": {"volume_Å3_per_atom": 13.38, "density_g_per_cm3": 5.09, "formation_energy_eV_per_atom": -0.505, "band_gap_eV": 0.0, "magnetic_order": "ferromagnetic", "net_spin_moment_μB_per_formula_unit": 0.93, "largest_atomic_spin_moment_μB": 0.8}, "structure": {"cell": {"a": 5.435}, "sites": [["Co", "4a", 0, 0, 0], ["S", "8c", 0.3838, 0.3838, 0.3838]], "relaxed_in": "vdW-DF-cx", "starting_structure": "a measured one from the Crystallography Open Database", "before_relaxation": {"space_group": "Pa-3", "cell": {"a": 5.538}, "sites": [["Co", "4a", 0, 0, 0], ["S", "8c", 0.3899, 0.3899, 0.3899]]}}, "measured": ["Measured at an unlisted temperature: a = 5.538 Å (Nowack et al., Acta Crystallographica B, 1991; COD 9007682). The relaxed volume is 5.5% smaller. In the measured cell, the relaxed fractional coordinates put every atom within 0.06 Å of its measured place. One S atom's nearest S in the measured crystal lies at 2.11 Å, and in the relaxed one those two lie 2.19 Å apart. Either the calculation or the measurement may be at fault, since published coordinates are often much less sure than the cell."], "notes_on_the_results": {"notes": ["Relaxed CoS₂: space group Pa-3, 12 atoms in the primitive cell, 13.38 Å³ per atom, 5.09 g/cm³", "Neighbours: Co has 6 S at 2.27 Å [CoS₆ octahedron, angles 86 to 94°]. S has 1 S at 2.19 Å and 3 Co at 2.27 Å. The shortest Co–Co distance is 3.84 Å.", "Formation energy: −0.505 eV per atom, from ferromagnetic hcp Co (space group P6_3/mmc) and orthorhombic S₈ (space group Fddd).", "Magnetism: ferromagnetic, with a net moment of 0.93 μB per formula unit (μ₀M = 0.270 T). The moments within atomic spheres, whose radii are about 0.4 of each atom's shortest bond and so grow with it, are Co 0.80, S 0.04 μB.", "This is the lowest state found from 13 collinear starts. On the structure relaxed from parallel spins, rougher runs with fewer k-points give the states these energies in meV per Co, by the share of Co–Co pairs that are opposed: parallel, 0; 1/3 at 3.84 Å and 1/3 at 5.44 Å (0.6 μB on Co), +15.7; 1/4 at 3.84 Å and half at 5.44 Å (0.6 μB on Co), +18.0; half at 3.84 Å and 2/3 at 5.44 Å (0.3 μB on Co), +28. With each relaxed and with the full k-points, the best other state, which has no moments, lies 17.6 meV per Co higher. An order that turns over less often, as with two layers up and two down, or unevenly, as with one spin in four, lies closer to parallel spins, at +16.1 meV per Co with the full k-points, but isn't counted as the best other state. The list leaves out further states, from +29 up.", "Band gap (vdW-DF-cx): none, so it is a metal. The density of states at the Fermi level, averaged over about 0.1 eV, is 0.42 per eV per atom. Its spin polarisation is 41%, in favour of the majority spin."]}, "run_times": {"this_calculation": ["VASP, vdW-DF-cx single point, 11 runs (12 atoms): from 34 s (128 k-points, light settings) to 4.8 min (432 k-points, spin-polarised) on 16 vCPUs, summing to 24 min.", "VASP, vdW-DF-cx single point, 9 runs (spin-polarised): from 1.8 min (24 atoms, 64 k-points, light settings) to 10 min (24 atoms, 216 k-points) on 32 vCPUs, summing to 49 min.", "The learned potential PET-OMat, finite-difference Hessian to precondition DFT's relaxation, 6 runs: from 7 s to 10 s (both of those: 12 atoms) on 4 vCPUs (AMD EPYC), summing to 47 s.", "VASP, vdW-DF-cx relaxation, 5 runs (12 atoms, 128 k-points): from 3.7 min (4 steps) to 15 min (spin-polarised, 5 steps) on 16 vCPUs (AMD EPYC), summing to 45 min.", "VASP, vdW-DF-cx relaxation (24 atoms, 64 k-points, spin-polarised, 5 steps): 16 min on 32 vCPUs (Intel Xeon).", "VASP, vdW-DF-cx single point with band energies (12 atoms, 432 k-points, bands at 58 k-points, spin-polarised): 3.5 min on 16 vCPUs (AMD EPYC).", "Together these used 54 vCPU-hours."]}}